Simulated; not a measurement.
{"film": "amorphous In–Y oxide (In:Y = 5:1)", "defect": "one added H", "series": "Added H atoms in amorphous In–Y oxide (In:Y = 5:1), from site to site", "method": "Plane-wave PAW DFT in our DFT code, at the one k-point (¼, ¼, ¼) and at the film's own fixed lattice. r²SCAN found the structures, with the middle of a smooth cutoff at 330 eV in the searches and then at 540 eV. HSE06, DD-PBE0 and HISS are single points at those structures, at 510 eV. DD-PBE0 has 1/ε∞ = 0.248 of exact exchange, by the film's calculated ε∞, and HISS is a double range-separated hybrid. An even number of electrons was relaxed without spin, and then tested for a lower magnetic state in r²SCAN, but in the hybrids only at saddles with a narrow gap. \"HSE06, relaxed\" is no single point, but has each structure converged again in HSE06. At each charge DFT relaxed starting structures about the site, and for a full shell that stayed there a learned potential proposed more. The lowest form at the site was taken, which needn't be the lowest in the cell. Where hops were searched, it then settled, step by step, into any lower minimum that it reaches with its electrons kept, either over less than 0.2 eV or, if that minimum is no hop away, by a way no higher than its lowest hop. Values are for the settled form unless they say otherwise. H was searched throughout one sphere, of radius 3.5 Å about an O, so its forms lie at different places. At +1 it's a hydroxyl. At −1 it was searched as H⁻ on metal, and separately as a hydroxyl beside two electrons that metals trap within 4.2 Å of the H, and a level takes the lower of those in each method unless it says otherwise. That second search mostly began by drawing two metals together as the O between them made way, or by making room for a lone pair on any Sn, Sb or Ge. It had no learned potential, hops or settling, so how fast its form arises is unknown, and charge 0 wasn't started from it. A hop moves an O or H by over 1.5 Å to another site, or changes what an H is bonded to. It keeps any trapped electrons at every minimum and saddle on its way, and in r²SCAN has a barrier back of at least 0.15 eV. Its barrier is r²SCAN's highest saddle over the start, with no zero-point energy or correction for images. Where it has several, those within 0.1 eV of that one were tested too, and some lower ones, as where its prefactor is large. Its rate adds the waiting time over any of them that lengthens the wait by a quarter or more in some method. An untested one may still be the slowest. A rate is along that one way, and counts no time in any minimum but the start. A hop's end may fall further. A single hop may be undone, so these aren't the activation energies of diffusion. Climbing-image nudged elastic bands (NEBs) ran towards the likeliest neighbouring minima. A saddle was sought at each hump, and any that converged was relaxed down both sides, until saddles, or NEBs with no hump, joined the two ends, or a few rounds had run. The lowest hops found are given, with each sort of end in turn. Rates are from harmonic transition-state theory with quantum modes and no thermal expansion, times Skodje and Truhlar's tunnelling factor for a parabolic barrier. A prefactor is one saddle's rate divided by exp(−barrier/kT), so it includes the zero-point energy, which the barrier leaves out. Every method's rate has r²SCAN's prefactor, in which any other mode within 15 cm⁻¹ of zero counts as 15. The modes are the whole cell's, at the lower cutoff. Structures and charges are r²SCAN's. A metal counts as bonded to O and to H within 2.65 and 2.45 Å for In and 2.95 and 2.7 Å for Y. A bond to O is broken or made if it passes that by 0.15 Å on both sides. Coordinates are in Å from the O, the vacant site, the H or the middle of two H.", "film's_making": "The film is modelled by 6 cubic and periodic cells of 150 atoms, with no surface and no hydrogen of their own. They're fully oxidised (In at +3, Y at +3), so no cation dopes them, and they have no carriers. A learned potential cooled each from a melt, at 30 K/ps from 1,900 to 700 K, at no pressure. Its cations began mixed at random, and cells so small can't show whether they would separate. 2 more of this film's cells were dropped for beginning to crystallise. r²SCAN relaxed the cells to zero pressure, though a cube keeps a shear stress, mostly of 1 to 2 GPa, and aged them: it put a vacancy (neutral, and +2) or a proton at each O, or a hydride beside each metal atom, relaxed, undid that and relaxed again, and kept forms that were over 0.04 eV lower with no O–O or metal–metal bond. A wider search can still find lower ones. A sputtered or ALD film isn't made so, and its structure may differ.", "known_errors": "A random sample of defects was repeated, across some tens of amorphous oxides of In or Sn with various other cations. At the same structures, 55 r²SCAN barriers differed in VASP by 0.04 eV (root mean square; 5% of their mean). Against the RPA at the same structures, 227 barriers differed by 14% of their mean in r²SCAN, 8% in HSE06, 7% in DD-PBE0 and 18% in HISS (root mean squares). On average r²SCAN's were 7% lower, and HISS's 7% higher. The following tests are of the same methods in amorphous In–Ga–Zn oxides, and not in this film. At 34 sites r²SCAN's search was repeated with twice the effort and another seed. Of their 50 lowest barriers, 37 stayed within 0.05 eV. The rest moved by a median of 24%, and three several-fold, mostly as the defect began in another form. At the full cutoff and with opposite finite differences, 12 hops' r²SCAN prefactors moved by 0.08 of a decade (root mean square; 20%), but the harmonic approximation itself wasn't tested. Converged again in cells eight times as large, in r²SCAN at the lower cutoff, 61 barriers moved by 0.10 eV (root mean square; 12% of their mean), and most where the defect rearranges the film widely. Nine more had saddles whose filled level lay over r²SCAN's conduction edge or within 0.3 eV of it, and at least four of those ionised. Even with their electrons kept at the defect, the nine fell by 25% on average (17% in HSE06 at those structures), and two by over 75%. ", "lab_check": "Nothing that this method gives for defects in this film has been checked against measurements. Against six measured amorphous oxides with Sn or Mg, HSE06's gaps were on average 31% too narrow, and HISS's and DD-PBE0's 12 and 15% off (root mean squares). What follows is of the same method in oxides of In, Ga and Zn alone. We found no measurement of single hops in a film, or of H⁻'s, so only H⁺'s long-range diffusion was tested. For H⁺ in crystalline In₂O₃, HSE06's diffusivity at 450 °C was 6 times the measured one, within our bar of 30 times, but its activation energy was 44% (0.21 eV) too high, which misses our bar of 25%. In amorphous InGaZnO₄, HSE06's diffusivity (a geometric mean of eight cells) was off from four measured ones by a factor of 12 (from the logarithms' root mean square), within the bar of 30, being about 12 times too low at 100 °C and 19 times too high at 400. Its activation energy was 54% (0.44 eV) over the slope through those four, which misses the bar of 25%, and the other methods' were 46 to 68% over. The search was widened after the first comparison, in which HSE06 had a factor of 14 and 61%. The four are from one study, by way of a later paper's figure, of films rich in H whose ratio we took to be 1:1:1, and don't lie on one line: deuterium's slope up to 200 °C is 0.89 eV, and H's from 300 °C is 1.29. In crystalline ZnO, where we set no bar as measured slopes disagree, HSE06's diffusivity at 300 °C was about 85 times two measured ones, which traps may lower. Models of films' anneals and transistors' drift that were built on like calculations have missed their tests against measurements.", "cell": {"atoms": "In50 Y10 O90", "side_Å": 12.63, "film's_density_g/cm³": 6.63}, "site": "cell 1, site 140, an O that was chosen at random, apart from its cell's others", "charges": [{"charge": "+1", "start": {"hydrogen_is": "a hydroxyl", "hydrogen": [{"nearest_O_Å": 1.015, "next_O_Å": 1.55, "between_those_O_Å": 2.55, "nearest_O's_metals": "In at 2.19 Å (6 O), In at 2.22 Å (6 O), In at 2.24 Å (6 O)", "Bader_charge_e": 0.61}]}, "search": "28 relaxations at neighbouring places, 53 NEBs and 69 saddles", "hops": [{"hop": "the proton moves to another O", "saddles_on_the_way": 2, "at_the_highest": "H turns on its O", "H_moves_Å": [3.12], "film's_change": {"furthest_move": "O by 0.58 Å", "move_over_0.5_Å": "1 O"}, "saddle": {"its_unstable_mode_moves_most": "H", "hydrogen": [{"nearest_O_Å": 0.966, "next_O_Å": 2.0, "between_those_O_Å": 2.75, "nearest_O's_metals": "In at 2.23 Å (6 O), In at 2.24 Å (6 O), In at 2.25 Å (6 O)", "Bader_charge_e": 0.57}], "atoms_within_3.5_Å_of_the_moving_H_xyz": "H 0.00 0.00 0.00; O -0.86 0.44 -0.01; O 0.84 -1.38 -1.17; O 1.72 0.18 1.09; In 0.02 1.19 1.90; In -1.18 -1.10 -1.60; In 2.14 0.47 -0.92; In 1.67 -2.12 0.72; O 0.77 1.91 -1.95; O -1.88 -2.38 0.00; O -1.21 -0.30 2.79; In -2.80 1.59 0.06; O -3.01 0.00 -1.56; O -0.56 0.12 -3.36; O -1.68 2.41 1.75", "imaginary_wavenumber_cm⁻¹": 261}, "end": {"hydrogen_is": "a hydroxyl", "hydrogen": [{"nearest_O_Å": 1.012, "next_O_Å": 1.6, "between_those_O_Å": 2.58, "nearest_O's_metals": "In at 2.10 Å (6 O), Y at 2.26 Å (6 O), In at 2.50 Å (6 O)", "Bader_charge_e": 0.6}]}, "end_over_the_start_eV": {"r²SCAN": 0.82, "HSE06": 0.89, "DD-PBE0": 0.89, "HISS": 0.98}, "barrier_eV": {"r²SCAN": 1.11, "HSE06": 1.14, "DD-PBE0": 1.14, "HISS": 1.16, "HSE06, relaxed": 1.14}, "barrier's_range_across_methods": {"eV": 0.06, "percent_of_their_mean": 5}, "zero-point_change_eV": -0.04, "rates": {"100 °C": {"prefactor_THz": 63.0, "log10_of_the_rate_per_second": {"r²SCAN": -1.2, "HSE06": -1.6, "DD-PBE0": -1.6, "HISS": -1.9, "HSE06, relaxed": -1.5}, "range_in_decades": 0.8, "H's_rate_over_D's": 1.1}, "250 °C": {"prefactor_THz": 64.0, "log10_of_the_rate_per_second": {"r²SCAN": 3.1, "HSE06": 2.8, "DD-PBE0": 2.8, "HISS": 2.6, "HSE06, relaxed": 2.9}, "range_in_decades": 0.5, "H's_rate_over_D's": 1.1}, "400 °C": {"prefactor_THz": 68.0, "log10_of_the_rate_per_second": {"r²SCAN": 5.5, "HSE06": 5.3, "DD-PBE0": 5.3, "HISS": 5.1, "HSE06, relaxed": 5.3}, "range_in_decades": 0.4, "H's_rate_over_D's": 1.1}}, "notes": ["At the end, relaxing in HSE06 led to another structure, with a move of 2.0 Å, so that has no value."]}, {"hop": "the proton moves to another O", "saddles_on_the_way": 1, "H_moves_Å": [2.5], "film's_change": {"furthest_move": "O by 0.92 Å", "move_over_0.5_Å": "2 O and 2 In", "bonds_broken": "4 In–O", "bonds_made": "2 In–O and 1 Y–O"}, "saddle": {"its_unstable_mode_moves_most": "H", "hydrogen": [{"nearest_O_Å": 1.179, "next_O_Å": 1.28, "between_those_O_Å": 2.44, "nearest_O's_metals": "In at 2.19 Å (5 O), In at 2.35 Å (5 O), In at 2.39 Å (6 O), Y at 2.69 Å (7 O)", "Bader_charge_e": 0.6}], "atoms_within_3.5_Å_of_the_moving_H_xyz": "H 0.00 0.00 0.00; O 0.51 -0.96 -0.46; O -0.22 1.09 0.64; In 1.79 0.17 1.14; In -1.50 -1.16 -1.74; In -2.19 1.67 -0.13; O -2.83 -0.50 -0.16; O 0.74 -0.42 2.77; O -1.86 1.15 -2.15; O 1.39 2.24 -1.62; In 1.15 -2.83 0.49; O 0.06 -0.54 -3.21; O -0.86 -2.86 1.31; Y -0.94 1.10 3.03; Y 0.88 3.25 0.37; In -0.03 1.57 -3.03; O 3.43 -0.12 0.00", "imaginary_wavenumber_cm⁻¹": 911}, "end": {"hydrogen_is": "a hydroxyl", "hydrogen": [{"nearest_O_Å": 0.985, "next_O_Å": 1.78, "between_those_O_Å": 2.67, "nearest_O's_metals": "In at 2.23 Å (6 O), In at 2.30 Å (5 O), Y at 2.46 Å (7 O), Y at 2.54 Å (7 O)", "Bader_charge_e": 0.59}]}, "end_over_the_start_eV": {"r²SCAN": 0.87, "HSE06": 0.96, "DD-PBE0": 0.95, "HISS": 1.07, "HSE06, relaxed": 0.96}, "barrier_eV": {"r²SCAN": 1.16, "HSE06": 1.27, "DD-PBE0": 1.27, "HISS": 1.45, "HSE06, relaxed": 1.28}, "barrier's_range_across_methods": {"eV": 0.29, "percent_of_their_mean": 22}, "zero-point_change_eV": -0.14, "rates": {"100 °C": {"prefactor_THz": 2500.0, "log10_of_the_rate_per_second": {"r²SCAN": -0.3, "HSE06": -1.8, "DD-PBE0": -1.8, "HISS": -4.2, "HSE06, relaxed": -1.9}, "range_in_decades": 3.9, "H's_rate_over_D's": 4.1}, "250 °C": {"prefactor_THz": 760.0, "log10_of_the_rate_per_second": {"r²SCAN": 3.7, "HSE06": 2.6, "DD-PBE0": 2.6, "HISS": 0.9, "HSE06, relaxed": 2.6}, "range_in_decades": 2.8, "H's_rate_over_D's": 2.6}, "400 °C": {"prefactor_THz": 430.0, "log10_of_the_rate_per_second": {"r²SCAN": 5.9, "HSE06": 5.1, "DD-PBE0": 5.1, "HISS": 3.8, "HSE06, relaxed": 5.1}, "range_in_decades": 2.2, "H's_rate_over_D's": 2.1}}}, {"hop": "the proton moves to another O", "saddles_on_the_way": 2, "H_moves_Å": [1.91], "film's_change": {"furthest_move": "O by 0.95 Å", "move_over_0.5_Å": "4 O", "bonds_broken": "3 In–O and 1 Y–O", "bonds_made": "1 In–O"}, "saddle": {"its_unstable_mode_moves_most": "H", "hydrogen": [{"nearest_O_Å": 1.151, "next_O_Å": 1.36, "between_those_O_Å": 2.43, "nearest_O's_metals": "In at 2.10 Å (6 O), In at 2.17 Å (7 O), In at 2.34 Å (6 O)", "Bader_charge_e": 0.6}], "atoms_within_3.5_Å_of_the_moving_H_xyz": "H 0.00 0.00 0.00; O -0.73 0.78 -0.42; O 0.25 -1.18 0.63; In -1.85 -0.46 0.96; O 1.97 -0.02 -1.22; In -0.32 0.30 -2.43; O -0.61 0.44 2.69; In 2.46 1.59 -0.02; In 1.04 -0.86 2.61; O -1.99 -2.12 -0.63; In -0.08 -2.95 -0.59; O 1.97 1.15 2.04; O 0.95 2.92 0.18; O 0.37 -1.73 -2.58; In -0.99 3.09 -0.71; In 2.98 -1.54 -0.07", "imaginary_wavenumber_cm⁻¹": 908}, "end": {"hydrogen_is": "a hydroxyl", "hydrogen": [{"nearest_O_Å": 0.974, "next_O_Å": 2.1, "between_those_O_Å": 2.73, "nearest_O's_metals": "In at 2.17 Å (6 O), In at 2.20 Å (6 O), In at 2.32 Å (6 O)", "Bader_charge_e": 0.58}]}, "end_over_the_start_eV": {"r²SCAN": 0.93, "HSE06": 0.91, "DD-PBE0": 0.91, "HISS": 0.94, "HSE06, relaxed": 0.88}, "barrier_eV": {"r²SCAN": 1.18, "HSE06": 1.12, "DD-PBE0": 1.12, "HISS": 1.15, "HSE06, relaxed": 1.13}, "barrier's_range_across_methods": {"eV": 0.06, "percent_of_their_mean": 5}, "zero-point_change_eV": -0.09, "rates": {"100 °C": {"prefactor_THz": 170.0, "log10_of_the_rate_per_second": {"r²SCAN": -1.7, "HSE06": -0.8, "DD-PBE0": -0.9, "HISS": -1.3, "HSE06, relaxed": -1.0}, "range_in_decades": 0.8, "H's_rate_over_D's": 3.6}, "250 °C": {"prefactor_THz": 68.0, "log10_of_the_rate_per_second": {"r²SCAN": 2.5, "HSE06": 3.1, "DD-PBE0": 3.0, "HISS": 2.7, "HSE06, relaxed": 2.9}, "range_in_decades": 0.6, "H's_rate_over_D's": 2.4}, "400 °C": {"prefactor_THz": 44.0, "log10_of_the_rate_per_second": {"r²SCAN": 4.8, "HSE06": 5.3, "DD-PBE0": 5.2, "HISS": 5.0, "HSE06, relaxed": 5.2}, "range_in_decades": 0.5, "H's_rate_over_D's": 2.0}}}], "notes": ["It also shifts to and from a neighbouring place, over less than 0.2 eV and with too low a barrier back to count as a hop."]}, {"charge": "−1", "start": {"hydrogen_is": "H on metal", "hydrogen": [{"nearest_O_Å": 2.503, "its_metals": "In at 1.87 Å (5 O), In at 1.98 Å (5 O)", "Bader_charge_e": -0.45}]}, "search": "22 relaxations at neighbouring places, 12 NEBs and 20 saddles", "ionising": "It can give electrons to the conduction band, as it becomes a hydroxyl. In r²SCAN the lowest such way found has its top 0.87 eV over the start. That is only an upper bound, and has no rate, since the band lies well over its true edge at this k-point. That way is lower than any hop that was found at this charge, so in r²SCAN it would probably ionise first.", "hops": [{"hop": "H moves among the metals", "saddles_on_the_way": 1, "H_moves_Å": [2.15], "film's_change": {"furthest_move": "O by 1.12 Å", "move_over_0.5_Å": "4 O", "bonds_broken": "2 In–O", "bonds_made": "3 In–O"}, "saddle": {"its_unstable_mode_moves_most": "H", "hydrogen": [{"nearest_O_Å": 2.587, "its_metals": "Y at 2.39 Å (6 O)", "Bader_charge_e": -0.57}], "atoms_within_3.5_Å_of_the_moving_H_xyz": "H 0.00 0.00 0.00; Y 0.35 -2.04 1.18; In 1.38 1.13 1.80; O 1.53 -1.89 -0.87; In 0.96 -0.59 -2.35; O -0.41 -0.54 2.55; O 2.17 1.58 -0.15; O -0.15 1.11 -2.50; In -1.95 1.37 -1.43; O -2.67 0.77 0.50; O -1.86 -2.24 0.29; O 2.31 -0.75 1.73; In 1.02 2.57 -1.56; In -1.80 0.98 2.49; In 3.23 -0.51 -0.11; In -2.31 -1.71 -1.68; O -0.18 2.48 2.31; O -0.94 3.21 -0.73", "imaginary_wavenumber_cm⁻¹": 256}, "end": {"hydrogen_is": "H on metal", "hydrogen": [{"nearest_O_Å": 2.609, "its_metals": "In at 1.83 Å (5 O), Y at 2.65 Å (7 O)", "Bader_charge_e": -0.46}]}, "end_over_the_start_eV": {"r²SCAN": 0.64, "HSE06": 0.7, "DD-PBE0": 0.7, "HISS": 0.74}, "barrier_eV": {"r²SCAN": 0.98, "HSE06": 1.06, "DD-PBE0": 1.05, "HISS": 1.16, "HSE06, relaxed": 1.04}, "barrier's_range_across_methods": {"eV": 0.18, "percent_of_their_mean": 17}, "zero-point_change_eV": -0.1, "rates": {"100 °C": {"prefactor_THz": 1300.0, "log10_of_the_rate_per_second": {"r²SCAN": 1.9, "HSE06": 0.8, "DD-PBE0": 0.9, "HISS": -0.5, "HSE06, relaxed": 1.1}, "range_in_decades": 2.4, "H's_rate_over_D's": 2.0}, "250 °C": {"prefactor_THz": 770.0, "log10_of_the_rate_per_second": {"r²SCAN": 5.5, "HSE06": 4.7, "DD-PBE0": 4.7, "HISS": 3.7, "HSE06, relaxed": 4.9}, "range_in_decades": 1.7, "H's_rate_over_D's": 1.6}, "400 °C": {"prefactor_THz": 610.0, "log10_of_the_rate_per_second": {"r²SCAN": 7.5, "HSE06": 6.8, "DD-PBE0": 6.9, "HISS": 6.1, "HSE06, relaxed": 7.0}, "range_in_decades": 1.3, "H's_rate_over_D's": 1.4}}, "notes": ["At the end, relaxing in HSE06 led to another structure, with a move of 1.2 Å, so that has no value."]}, {"hop": "H moves among the metals", "saddles_on_the_way": 1, "H_moves_Å": [3.14], "film's_change": {"furthest_move": "O by 1.52 Å", "move_over_0.5_Å": "4 O", "bonds_broken": "3 In–O", "bonds_made": "2 In–O"}, "saddle": {"its_unstable_mode_moves_most": "H", "hydrogen": [{"nearest_O_Å": 2.416, "its_metals": "In at 1.89 Å (4 O), In at 2.34 Å (5 O)", "Bader_charge_e": -0.45}], "atoms_within_3.5_Å_of_the_moving_H_xyz": "H 0.00 0.00 0.00; In 0.24 -0.87 -1.66; In 0.42 2.13 -0.87; O 1.81 1.49 0.60; O -0.85 0.91 -2.08; O 0.90 -2.25 -0.18; O -0.72 -0.46 2.51; In 0.93 0.85 2.48; In 2.65 -0.91 0.51; In -2.59 1.10 -0.94; Y -0.16 -2.45 1.94; O 1.86 -1.13 2.39; O -1.53 2.87 -0.05; O -3.24 0.40 1.04; O -1.31 -2.15 -2.36; O 3.07 -0.64 -1.46", "imaginary_wavenumber_cm⁻¹": 132}, "end": {"hydrogen_is": "H on metal", "hydrogen": [{"nearest_O_Å": 2.476, "its_metals": "In at 1.98 Å (5 O), In at 1.98 Å (4 O), In at 2.34 Å (5 O)", "Bader_charge_e": -0.49}]}, "end_over_the_start_eV": {"r²SCAN": 0.43, "HSE06": 0.41, "DD-PBE0": 0.41, "HISS": 0.42, "HSE06, relaxed": 0.41}, "barrier_eV": {"r²SCAN": 1.2, "HSE06": 1.31, "DD-PBE0": 1.31, "HISS": 1.52, "HSE06, relaxed": 1.31}, "barrier's_range_across_methods": {"eV": 0.33, "percent_of_their_mean": 24}, "zero-point_change_eV": -0.09, "rates": {"100 °C": {"prefactor_THz": 2400.0, "log10_of_the_rate_per_second": {"r²SCAN": -0.8, "HSE06": -2.4, "DD-PBE0": -2.3, "HISS": -5.1, "HSE06, relaxed": -2.2}, "range_in_decades": 4.4, "H's_rate_over_D's": 1.4}, "250 °C": {"prefactor_THz": 1700.0, "log10_of_the_rate_per_second": {"r²SCAN": 3.7, "HSE06": 2.6, "DD-PBE0": 2.6, "HISS": 0.6, "HSE06, relaxed": 2.7}, "range_in_decades": 3.1, "H's_rate_over_D's": 1.3}, "400 °C": {"prefactor_THz": 1400.0, "log10_of_the_rate_per_second": {"r²SCAN": 6.2, "HSE06": 5.3, "DD-PBE0": 5.3, "HISS": 3.8, "HSE06, relaxed": 5.4}, "range_in_decades": 2.4, "H's_rate_over_D's": 1.2}}, "notes": ["Its prefactor is unusually large, as the modes are much softer at the saddle. The harmonic rate may be too high."]}]}], "note_on_the_runs": "A run of rough relaxations has up to four, with the time of all and the steps of the longest.", "run_times": ["rough r²SCAN relaxations of a search, in our DFT code, 15 runs (151 atoms): 108 to 1,055 s each on 4 vCPUs (AMD EPYC, AMD EPYC 9755, Intel Xeon).", "rough r²SCAN bands, with their saddles and descents, in our DFT code, 65 runs (151 atoms): 229 to 6,268 s each on 4 vCPUs (AMD EPYC, AMD EPYC 9755, Intel Xeon).", "r²SCAN saddle search and single point, in our DFT code, 6 runs (151 atoms): 351 to 707 s each on 8 vCPUs (Intel Xeon).", "single points in HSE06, DD-PBE0, HISS, with the search for lower states, in our DFT code, 10 runs (151 atoms): 41 to 76 s each on one H100.", "HSE06 saddle search and single point, in our DFT code, 5 runs (151 atoms): 29 to 35 s each on one H100.", "r²SCAN relaxation and single point, in our DFT code, 5 runs (151 atoms): 221 to 528 s each on 8 vCPUs (AMD EPYC, Intel Xeon).", "HSE06 relaxation and single point, in our DFT code, 5 runs (151 atoms): 22 to 41 s each on one H100.", "the whole cell's rough r²SCAN force constants, by finite differences, in our DFT code, 7 runs (151 atoms): 141 to 200 s each on one H100."]}